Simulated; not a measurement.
{"formula": "LiRa2IO6", "space_group": "Fm-3m", "property": "relaxed structure and formation energy", "method": {"name": "r²SCAN", "program": "our DFT code", "known_error": "On oxides and halides in our tests, it missed measured formation enthalpies by 0.07 eV per atom and volumes by 1% on average."}, "notes": ["A learned potential took the relaxation's first steps, and DFT finished it. No distortion of lower symmetry was looked for, except any that an order of spins or orbitals brings, so the crystal may be unstable against one.", "The values with spin–orbit coupling rest on a further run, with no atom moved. All the others leave it out. In our tests on six compounds, our DFT code and VASP differed by 0.01 eV per atom on average in the coupling's effect on the formation energy.", "The hull is built from a list of measured and predicted phases of these elements, in the same method. Most of those were relaxed by a learned potential and then loosely by DFT, which in a few left the potential's cell as it was.", "The formation energy is relative to bcc Li, bcc Ra, solid I₂ and O₂ molecules.", "Our list of phases has no other structure of this formula, so none was compared.", "Nearly all the compounds of Ra from which the hull is built are copies of like elements' compounds, so a missing competing phase is likelier than usual.", "Radium has no stable isotope, so this crystal is radioactive.", "The gap in r²SCAN is typically 20 to 30% too narrow, by our tests."], "structure": {"cell": {"a": 8.38}, "sites": [["Li", "4a", 0, 0, 0], ["Ra", "8c", 0.25, 0.25, 0.25], ["I", "4b", 0.5, 0.5, 0.5], ["O", "24e", 0.2737, 0, 0]], "relaxed_in": "r²SCAN", "before_relaxation": {"source": "a guess, made by putting other elements into another crystal's structure, with its cell estimated from like compounds, by learned potentials and a fit to DFT's volumes", "space_group": "Fm-3m", "cell": {"a": 8.381}, "sites": [["Li", "4a", 0, 0, 0], ["Ra", "8c", 0.25, 0.25, 0.25], ["I", "4b", 0.5, 0.5, 0.5], ["O", "24e", 0.2698, 0, 0]]}}, "values": {"formation_energy_eV_per_atom": -1.934, "energy_above_hull_meV_per_atom": 0, "cohesive_energy_eV_per_atom": 4.22, "band_gap_eV": 2.88, "gap_is_direct": true, "least_direct_gap_eV": 2.88, "density_g_per_cm3": 7.7, "volume_Å3_per_atom": 14.71, "magnetic_order": "none", "formation_energy_with_spin_orbit_eV_per_atom": -1.923, "band_gap_with_spin_orbit_eV": 2.89, "least_direct_gap_with_spin_orbit_eV": 2.89, "dimensions_of_bonding": 3, "is_polar": false, "nearest_neighbours_Å": {"I–O": 1.9, "Li–O": 2.29, "Ra–O": 2.97}, "neighbours": {"Li": "6 O at 2.29 Å [LiO₆ octahedron]", "Ra": "12 O at 2.97 Å [RaO₁₂ cuboctahedron]", "I": "6 O at 1.90 Å [IO₆ octahedron]", "O": "1 I at 1.90 Å, 1 Li at 2.29 Å and 4 Ra at 2.97 Å"}, "shortest_distances_of_other_pairs_Å": {"Li–Ra": 3.63}, "lowest_mixture_of_other_formulas": [{"formula": "Ra5I2O12", "space_group": "Pnma", "share_of_atoms": 0.76, "formation_energy_eV_per_atom": -1.982, "structure_is_by_analogy": true}, {"formula": "Li5IO6", "space_group": "P3_112", "share_of_atoms": 0.24, "formation_energy_eV_per_atom": -1.684, "structure_is_from": "the Materials Project"}], "energy_above_that_mixture_meV_per_atom": -24}, "notes_on_the_results": {"notes": ["Through its 6 O, Li shares faces with 8 Ra, and corners with 6 I. Through its 12 O, Ra shares faces with 4 Li, 6 Ra and 4 I, and corners with 12 Ra. Through its 6 O, I shares faces with 8 Ra, and corners with 6 Li.", "The relaxed crystal is itself among the listed phases, one built by analogy with a form of LiBa₂IO₆.", "No moments survive from a start with parallel spins.", "The band gap is direct, at Γ."]}, "run_times": {"relaxation_and_ground_state": ["The learned potential PET-MAD, first guess at the structure, which DFT may not use (10 atoms): 11 s on 4 vCPUs (Intel Xeon).", "Our DFT code, r²SCAN single point, 3 runs (10 atoms): from 3 s (4×4×4 k-mesh) to 12 s (4×4×4 k-mesh, spin-polarised) on 4 vCPUs (AMD EPYC), summing to 23 s.", "Our DFT code, r²SCAN relaxation (10 atoms, 4×4×4 k-mesh, 5 steps): 15 s on 4 vCPUs (AMD EPYC).", "Our DFT code, r²SCAN single point with band energies, 2 runs (10 atoms, 4×4×4 k-mesh): 4 s (bands at 2 k-points) and 8 s (bands at 32 k-points) on 4 vCPUs (AMD EPYC).", "Our DFT code, r²SCAN+SOC single point with band energies (10 atoms, 4×4×4 k-mesh, bands at 8 k-points): 34 s on 4 vCPUs (AMD EPYC).", "Together these used 6.3 vCPU-minutes."]}}